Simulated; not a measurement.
{"formula": "NiGeO3", "space_group": "R-3", "property": "altermagnetism and spin splitting", "method": {"name": "r²SCAN+U (U = 2.4 eV on Ni)", "program": "dft", "known_error": "Its classing of a given order agreed with a second analysis for all 137 antiferromagnets in our tests, so it is as sure as the calculated order and structure."}, "notes": ["The remaining notes are on the crystal's structure and ground state.", "In our tests on oxides of divalent Mn or Ni, the gap in r²SCAN with a U was mostly too narrow, by up to 1.8 eV.", "r²SCAN+U can choose the wrong magnetic order, or give one to a crystal that really has none."], "values": {"is_altermagnet": false, "largest_spin_moment_within_a_sphere_μB": 1.7}, "structure": {"cell": {"a": 4.929, "c": 13.74}, "sites": [["Ni", "6c", 0, 0, 0.1448], ["Ge", "6c", 0, 0, 0.3468], ["O", "18f", 0.0185, 0.3735, 0.9231]], "relaxed_in": "r²SCAN+U (U = 2.4 eV on Ni)", "starting_structure": "a calculated one from the Alexandria database"}, "ground_state": {"method": "r²SCAN+U", "program": "dft", "energy_above_hull_meV_per_atom": 25, "magnetic_order": "antiferromagnetic"}, "notes_on_the_results": {"notes": ["In the calculated order, spins are parallel out to 2.91 Å, and opposed in all of the Ni–Ni pairs at 3.98 Å and in none at 4.93 Å. The real crystal's pattern can be another.", "It isn't an altermagnet, since a translation takes one spin's atoms to the other's, which makes the two spins' bands the same at every k-point. None of the orders that were searched is one."]}}